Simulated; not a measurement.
{"formula": "Y2FeB10", "space_group": "Pbam", "property": "electric field gradients and quadrupole couplings", "method": {"name": "r²SCAN", "program": "dft", "known_error": "In our tests on 74 crystals, 83 quadrupole couplings of various elements lay typically 10% from the measured ones, and within 25% four times in five, though small ones can be far off."}, "notes": ["The gradients are for atoms at rest. Vzz is the tensor's principal value of largest size. A coupling is the size of eQVzz/h, for the isotope's tabulated quadrupole moment Q (Stone, IAEA, INDC(NDS)-0833, 2021). A site's number counts its element's sites in the structure's order.", "The remaining notes are on the crystal's structure and ground state.", "r²SCAN puts the magnetic metals Cr, Fe and Co too low in energy beside many of their compounds, so one that has been made can seem unstable, most of all where that element is among its competing phases."], "caution": "Some of these results are doubtful; see the notes after them.", "values": {"sites": {"Y": {"Vzz_1e21_V_per_m2": 3.5, "asymmetry": 0.47}, "Fe": {"Vzz_1e21_V_per_m2": -0.85, "asymmetry": 0.83}, "B1": {"Vzz_1e21_V_per_m2": -1.18, "asymmetry": 0.62, "Vzz_axis": "towards a neighbouring B", "isotope": "11B", "quadrupole_coupling_size_MHz": 1.16, "highest_NQR_line_MHz": 0.617}, "B2": {"Vzz_1e21_V_per_m2": -1.14, "asymmetry": 0.24, "Vzz_axis": "towards a neighbouring B", "isotope": "11B", "quadrupole_coupling_size_MHz": 1.12, "highest_NQR_line_MHz": 0.563}, "B3": {"Vzz_1e21_V_per_m2": -1.18, "asymmetry": 0.26, "Vzz_axis": "towards a neighbouring B", "isotope": "11B", "quadrupole_coupling_size_MHz": 1.15, "highest_NQR_line_MHz": 0.584}, "B4": {"Vzz_1e21_V_per_m2": -1.08, "asymmetry": 0.37, "Vzz_axis": "towards a neighbouring B", "isotope": "11B", "quadrupole_coupling_size_MHz": 1.06, "highest_NQR_line_MHz": 0.544}}}, "structure": {"cell": {"a": 5.566, "b": 11.073, "c": 4.141}, "sites": [["Y", "4g", 0.2153, 0.3711, 0], ["Fe", "2b", 0, 0, 0.5], ["B", "4h", 0.0317, 0.1855, 0.5], ["B", "4h", 0.1289, 0.5391, 0.5], ["B", "4h", 0.1561, 0.6982, 0.5], ["B", "8i", 0.2037, 0.1132, 0.2014]], "relaxed_in": "r²SCAN", "starting_structure": "a calculated one from the Alexandria database"}, "ground_state": {"method": "r²SCAN", "program": "dft", "energy_above_hull_meV_per_atom": 18, "magnetic_order": "none"}, "notes_on_the_results": {"notes": ["By Löwdin's projections, B1's p orbital along the axis of Vzz holds 0.94 electrons, and the two across it 0.83 each on average; B2's p orbital along the axis of Vzz holds 0.92 electrons, and the two across it 0.83 each on average; B3's p orbital along the axis of Vzz holds 0.93 electrons, and the two across it 0.79 each on average. These counts move charge from anions to cations, so they compare only between sites with like neighbours, and to about 0.03 electron. In our tests an imbalance of under 0.2 electron followed the gradient poorly.", "At Y and Fe, a coarser mesh of k-points may change the gradient by up to a quarter, or by 0.04 × 10²¹ V/m² where it is small.", "Where the asymmetry is near 1, Vzz's sign and axis say little."]}, "run_times": {"this_property": ["r²SCAN single point with electric field gradients, 2 runs (26 atoms): 9 s (210 k-points) and 11 s (420 k-points) on 16 vCPUs (AMD EPYC).", "r²SCAN single point (26 atoms, 378 k-points): 17 s on 16 vCPUs (AMD EPYC).", "Together these used 9.9 vCPU-minutes."]}}